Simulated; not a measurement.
{"formula": "Cu3P8S6Cl3", "space_group": "Pnma", "property": "spin–orbit splittings at the band edges", "method": {"name": "r²SCAN with spin–orbit coupling", "program": "dft", "known_error": "In our tests on 11 semiconductors with no atom heavier than tellurium, r²SCAN's split-off energies were typically 5% under the measured ones (in Carrier and Wei, arXiv:cond-mat/0403409), while its gaps are usually too narrow, and its spin splittings have had only one test against measurement (Sakano et al., arXiv:1205.3005)."}, "notes": ["The bands, and so the gap, were made self-consistent with spin–orbit coupling, with no atom moved.", "The crystal has an inversion, which with time reversal keeps every level twofold, so no band's spins are split.", "Coordinates of k are in the reciprocal axes of the conventional cell.", "The remaining notes are on the crystal's structure and ground state.", "r²SCAN puts Cu's and Ag's filled d levels too high, so such a compound's gap is typically 0.6 to 1.1 eV too narrow, and can close."], "values": {"r²SCAN_gap_without_the_coupling_eV": 1.98, "r²SCAN_gap_with_the_coupling_eV": 1.98, "valence_top_at": "near k = (0, 0, 0.17)", "conduction_bottom_at": "near k = (0.33, 0, 0)", "valence_spin_splitting_meV": 0, "valence_spin_splitting_coefficient_α_eV_Å": 0, "conduction_spin_splitting_meV": 0, "conduction_spin_splitting_coefficient_α_eV_Å": 0}, "structure": {"cell": {"a": 6.28, "b": 26.41, "c": 11.399}, "sites": [["Cu", "4c", 0.1943, 0.25, 0.1427], ["Cu", "8d", 0.2309, 0.0021, 0.3559], ["P", "8d", 0.0933, 0.1794, 0.0538], ["P", "8d", 0.1439, 0.0695, 0.9313], ["P", "8d", 0.1372, 0.5701, 0.9499], ["P", "8d", 0.1611, 0.6058, 0.131], ["S", "8d", 0.0796, 0.6304, 0.8363], ["S", "8d", 0.1084, 0.6825, 0.0947], ["S", "8d", 0.1685, 0.6299, 0.4899], ["Cl", "4c", 0.0592, 0.25, 0.3319], ["Cl", "8d", 0.1308, 0.5092, 0.6669]], "relaxed_in": "r²SCAN", "starting_structure": "a calculated one from the Materials Project"}, "ground_state": {"method": "r²SCAN", "program": "dft", "energy_above_hull_meV_per_atom": 0, "magnetic_order": "none"}, "notes_on_the_results": {"notes": ["Without the coupling, neither edge is a threefold level that lies clear of the other bands, so no split-off energy is given."]}, "run_times": {"this_property": ["r²SCAN+SOC single point with band energies (80 atoms, 6 k-points, with a search for the band edges over many further k-points): 2.2 min on 16 vCPUs (AMD EPYC)."]}}